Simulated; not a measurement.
{"formula": "Ca2CuIrN2", "space_group": "Pmmm", "property": "plasma frequency and Fermi velocity", "method": {"name": "r²SCAN", "program": "The DFT code and BoltzTraP2 26.3.1", "known_error": "In our tests on 28 metals, its plasma frequencies missed the measured ones by 13% in the median and were mostly too high, most of all in the magnets Fe and FeSn, at 1.7 and 2.6 times the measured."}, "notes": ["BoltzTraP2 interpolated the bands from 2366 irreducible k-points. The sums over the Fermi surface are at 300 K, without spin–orbit coupling. The plasma frequency is Drude's, unscreened. All electrons are taken to have one mean free path λ, which isn't calculated. Correlations that make electrons heavier are left out."], "caution": "Some of these results are doubtful; see the notes after them.", "values": {"plasma_frequency_eV": 4.32, "rms_fermi_velocity_1e5_m_per_s": 7.46, "resistivity_times_mean_free_path_1e-16_ohm_m2": 23.6, "lowest_plasma_frequency_eV": 0.38, "highest_plasma_frequency_eV": 7.38, "resistivity_times_mean_free_path_along_best_axis_1e-16_ohm_m2": 8.43, "resistivity_times_mean_free_path_along_worst_axis_1e-16_ohm_m2": null}, "structure": {"cell": {"a": 3.693, "b": 3.696, "c": 7.009}, "sites": [["Ca", "2q", 0, 0, 0.2427], ["Cu", "1f", 0.5, 0.5, 0], ["Ir", "1h", 0.5, 0.5, 0.5], ["N", "1b", 0.5, 0, 0], ["N", "1g", 0, 0.5, 0.5]], "relaxed_in": "r²SCAN", "starting_structure": "a calculated one from the Open Quantum Materials Database"}, "ground_state": {"method": "r²SCAN", "program": "dft", "energy_above_hull_meV_per_atom": 7, "magnetic_order": "none"}, "notes_on_the_results": {"notes": ["The plasma frequency is 7.38 eV along a, 1.17 along b and 0.38 along c, with a root mean square of 4.32. On their own k-mesh, these sums have 0.20 states per eV and atom at the Fermi level.", "The resistivity times λ is 8.43 × 10⁻¹⁶ Ω m² along a, 125 along b and 1600 along c, with a harmonic mean of 23.6. A product of over 999 isn't given as a value, since it is only rough, and the k-mesh's noise can make it far too low.", "Its free electrons move almost only along one direction. Such a metal often opens a gap by a Peierls distortion, which needs a larger cell or less symmetry than the relaxation allows."]}, "run_times": {"this_property": ["r²SCAN single point with band energies, 4 runs (6 atoms, 448 k-points): from 12 s (bands at 150 k-points) to 20 s (bands at 320 k-points) on 4 vCPUs (AMD EPYC), summing to 69 s.", "r²SCAN single point with band energies, 4 runs (6 atoms, 448 k-points): from 8 s (bands at 360 k-points) to 10 s (bands at 905 k-points) on 16 vCPUs (AMD EPYC), summing to 36 s.", "BoltzTraP2, band interpolation and Boltzmann transport, 4 runs (6 atoms, 5 bands): from 4 s (150 irreducible k-points) to 29 s (2,366 irreducible k-points) on 4 vCPUs (AMD EPYC), summing to 45 s.", "Together these used 17 vCPU-minutes."]}}